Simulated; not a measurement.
{"formula": "K2UO4", "space_group": "I4/mmm", "property": "spin–orbit splittings at the band edges", "method": {"name": "r²SCAN with spin–orbit coupling", "program": "dft", "known_error": "In our tests on 11 semiconductors with no atom heavier than tellurium, r²SCAN's split-off energies were typically 5% under the measured ones (in Carrier and Wei, arXiv:cond-mat/0403409), while its gaps are usually too narrow, and its spin splittings have had only one test against measurement (Sakano et al., arXiv:1205.3005)."}, "notes": ["The bands, and so the gap, were made self-consistent with spin–orbit coupling, with no atom moved.", "The crystal has an inversion, which with time reversal keeps every level twofold, so no band's spins are split.", "Coordinates of k are in the reciprocal axes of the conventional cell.", "The remaining notes are on the crystal's structure and ground state.", "Where empty 5f levels set the gap, that in r²SCAN can be far narrower than a hybrid functional's, and we haven't tested it against measurement.", "With spin–orbit coupling a gap in r²SCAN is usually too narrow, so it needn't be nearer the real one than the gap without."], "structure": {"cell": {"a": 4.34, "c": 13.2}, "sites": [["K", "4e", 0, 0, 0.3491], ["U", "2a", 0, 0, 0], ["O", "4c", 0, 0.5, 0], ["O", "4e", 0, 0, 0.146]], "relaxed_in": "r²SCAN", "starting_structure": "a measured one from the Crystallography Open Database"}, "values": {"r²SCAN_gap_without_the_coupling_eV": 2.24, "r²SCAN_gap_with_the_coupling_eV": 1.67, "valence_top_at": "zone-boundary point k = (0, 0, 1)", "conduction_bottom_at": "zone-boundary point k = (0.5, 0.5, 0)", "valence_split_off_energy_eV": 1.56, "valence_spin_splitting_meV": 0, "valence_spin_splitting_coefficient_α_eV_Å": 0, "conduction_spin_splitting_meV": 0, "conduction_spin_splitting_coefficient_α_eV_Å": 0}, "ground_state": {"method": "r²SCAN", "program": "dft", "energy_above_hull_meV_per_atom": 0, "magnetic_order": "none"}, "notes_on_the_results": {"notes": ["Without the coupling, the valence edge at the zone-boundary point k = (0, 0, 1) has three levels within 271 meV. With it, the second pair of levels there lies 159 meV lower than the first, and the third 1.65 eV lower. That fits one threefold level which the crystal field has split, with a split-off energy of 1.56 eV, though the levels' orbitals weren't examined.", "Without the coupling, the conduction edge isn't a threefold level that lies clear of the other bands, so it gets no split-off energy."]}, "run_times": {"this_property": ["r²SCAN+SOC single point with band energies (7 atoms, 72 k-points, with a search for the band edges over many further k-points): 18 s on 16 vCPUs (AMD EPYC)."]}}